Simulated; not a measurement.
{"formula": "Ca3ZrNb2N6", "space_group": "C2/m", "property": "band gap", "method": {"name": "HSE06, without phonons or spin–orbit coupling", "program": "dft", "known_error": "In our tests HSE06 closed several narrow gaps, of up to 0.3 eV, and an optical one of 0.75 eV. A zero can also be false where the real crystal has a lower symmetry."}, "notes": ["The calculation keeps the crystal's symmetry, so it could miss a gap that needs orbitals or charges to order, or atoms to pair."], "values": {"band_gap_eV": 0.0}, "structure": {"cell": {"a": 5.574, "b": 9.651, "c": 5.856, "beta": 108.49}, "sites": [["Ca", "2a", 0, 0, 0], ["Ca", "4g", 0, 0.3331, 0], ["Zr", "2d", 0, 0.5, 0.5], ["Nb", "4h", 0, 0.1666, 0.5], ["N", "4i", 0.2305, 0, 0.714], ["N", "8j", 0.2416, 0.3297, 0.7139]], "relaxed_in": "r²SCAN", "starting_structure": "a calculated one from the Alexandria database"}, "ground_state": {"method": "r²SCAN", "program": "dft", "energy_above_hull_meV_per_atom": 23, "band_gap_eV": 0.0, "magnetic_order": "none"}, "run_times": {"this_property": ["HSE06 single point with band energies (12 atoms, 96 k-points, bands at 9 k-points): 24 s on 16 vCPUs (AMD EPYC).", "HSE06 single point (12 atoms, 96 k-points): 17 s on 16 vCPUs (AMD EPYC).", "Together these used 11 vCPU-minutes."]}}